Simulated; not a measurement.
{"subject": "GaAs with Ge on 3.7% of the Ga sites (8.1×10²⁰ cm⁻³)", "series": ["Dopants on 3.7% of the Ga sites of GaAs (8.1×10²⁰ cm⁻³)", "Ge on Ga in GaAs"], "host": {"name": "GaAs", "space_group": "F-43m", "conventional_vectors_ang": {"a": [5.668, 0.0, 0.0], "b": [0.0, 5.668, 0.0], "c": [0.0, 0.0, 5.668]}, "about": "Its lattice was relaxed beforehand in our DFT code, with r²SCAN.", "conduction_edge_at": "Γ", "valence_edge_at": "Γ"}, "cell": {"about": "One neutral dopant in a periodic cell with the undoped lattice, so the dopants form an ordered array, all of them substitutional, with no pairs, clusters or compensating defects. It doesn't show whether so much can be dissolved, or how much of it would be active in a real sample. In particular, one neutral dopant can't form a negative DX centre by taking another's electron.", "formula": "Ga26As27Ge", "nearest_dopants_apart_ang": 12.0, "vectors_ang": [[0.0, 8.502, 8.502], [8.502, 0.0, 8.502], [8.502, 8.502, 0.0]]}, "structure": {"method": "r²SCAN in VASP 6.6.1 (our patched build), on a k-mesh of 3×3×3, through Γ, with our own optimiser. PBEsol first relaxed 6 starts with no symmetry in a cell of 64 atoms: the dopant on its site, with its neighbours moved out or in, with a bond broken in either of two ways, and shaken. r²SCAN then relaxed the lowest few there, each with the symmetry that it nearly had, and the best once more with no symmetry and a bond stretched. The lowest, and up to three others that might be lower at this concentration, were then relaxed in this cell. A form with less symmetry is taken only if it's lower by about 0.03 eV. In r²SCAN, a dopant whose valence differs from the replaced atom's began with a moment, and unless one is given lost it, or was lower without it. A hybrid's own relaxation, which wasn't run, might trap a carrier that this leaves free. On a k-mesh of 6×6×6, through Γ, the best form's forces were large, so it was relaxed again there.", "site": "Ga site, beside 4 As", "point_group": "-43m", "keeps_the_site's_symmetry": true, "dopant's_move_ang": 0.0, "bonds_ang": ["As 2.495", "As 2.495", "As 2.495", "As 2.495"], "the_replaced_atom's_bonds_ang": ["As 2.454", "As 2.454", "As 2.454", "As 2.454"], "atoms_near_the_dopant_ang": ["Ge 0.000 0.000 0.000", "As 1.441 -1.441 -1.441", "As -1.441 -1.441 1.441", "As 1.441 1.441 1.441", "As -1.441 1.441 -1.441", "Ga 2.842 2.842 -0.010", "Ga -2.842 -2.842 -0.010", "Ga 2.842 -0.010 2.842", "Ga 0.010 -2.842 2.842", "Ga -2.842 -0.010 -2.842", "Ga 0.010 2.842 -2.842", "Ga -0.010 2.842 2.842", "Ga -2.842 0.010 2.842", "Ga -2.842 2.842 0.010", "Ga -0.010 -2.842 -2.842", "Ga 2.842 0.010 -2.842", "Ga 2.842 -2.842 0.010"]}, "lattice_strain": {"method": "r²SCAN in VASP 6.6.1 (our patched build): the doped cell's stress, less the undoped cell's and corrected for the plane waves' cutoff and the forces left on its atoms, over the host's stiffness. This is the strain that would free the cell, to first order, averaged over the dopant's orientations. It includes the free carriers' own effect. The bands below are at the undoped lattice, and the gap's further change is the undoped host's under this strain, in r²SCAN.", "known_error": "Against measured lattices, for 17 dopants in Si, Ge, diamond, GaAs, GaSb and two oxides, the median error in the strain over the dopants' density was 0.25 Å³, or 9%, with every sign right, which passed our check. In those oxides, Nb's in SrTiO₃ was 1% too large, and Sn's in In₂O₃ 37% too small. It has no layered host. ", "mean_linear_strain_percent": 0.215, "linear_strain_over_the_dopants'_density_ang3": 2.65, "gap's_further_change_eV": -0.052}, "bands": {"method": "Each method is a self-consistent run in VASP 6.6.1 (our patched build) on the structure above, with a Gaussian smearing of 0.08 eV and no spin–orbit coupling. Our own script unfolds its orbitals by projecting them on the host's Bloch states. A doped cell's band edge is where most of the weight of the host's edge state has gone, so the dopant's own states may lie in the gap beyond it. Where the dopant splits degenerate states, an edge or valley is the mean of those that fold onto one k-point of the cell. Changes are from the same cell with no dopant, and an edge's own shift is against the mean potential at the cores of the host's atoms beyond the dopant's neighbours. A share on an atom is that of the weight within all the atoms' spheres. Carriers count as free where over half of their orbital (or 35%, if that gives a whole number of them) lies on the host's few states nearest the edge, or nearly all on its nearest dozen, and the edge itself holds some. Two filled orbitals that share one such state evenly count as one. The plane waves reach 430 eV, with the PAW files As_GW, Ga_d_GW and Ge_d_GW. The undoped host's Fermi surface for that many carriers comes from fine k-meshes of its primitive cell, in the same method, at 0 K, and gives the rigid bands' values. The unfolded band's shift and slope at 4 pairs of k-points then give the values with the dopant, and those with the same carriers in a uniform background in its place. Those points lie away from the array's Bragg planes, on HSE06's surface for the nearest of 0.5, 1, 2 or 3 carriers in the cell. An ordered array also slows an orbital just by mixing in the host's states that it folds nearby, as a random alloy wouldn't. So the slope is divided by that which the same mixture of up to 14 of the nearest would have in the rigid bands. The Fermi level and the edges keep the array's repulsion between those states, except among nearly level ones, whose mean is taken. The optical mass is ne²/ε₀ωp², with ωp unscreened, so a measured plasma edge lies lower by about √ε∞. It has no enhancement by phonons. None of these functionals has the carriers' dynamical screening, which narrows a real doped crystal's gap, and only the hybrid has part of their exchange. The absorption edge is the lowest vertical transition that the carriers don't block, whether or not it's allowed, with no excitons or band tails. The band that holds no carriers is taken to shift as its edge does.", "known_error": "The masses missed our check against measured plasma energies: for 10 pairs of host and dopant, HSE06's median error was 32%, and the meta-GGAs' 19 to 34%. In HSE06, Mo in In₂O₃ got no mass, and counts as a miss. P in Ge was within 1%, Sn in In₂O₃ about 10% too light, C in GaAs 45% too heavy, and Nb in SrTiO₃ 65% too light. Two labs' masses for Al in ZnO themselves differ by a factor of 1.8. The rise of the absorption edge, or of the Fermi level over the valence edge, missed our check: for 10 donors in oxides and GaN, HSE06's was always above the measured one, by a median of 0.24 eV, or 82%, and the meta-GGAs' by 0.23 to 0.29 eV. It had the right order in 39 of the 41 pairs of one lab's samples that differ by over 0.05 eV. The gap's narrowing by carriers missed our check: for Si in β-Ga₂O₃ and Zn in GaAs, HSE06 gave only about 12% of that inferred from measurements, and the meta-GGAs about 5%. Which of a dopant's carriers are bound, and its own levels, weren't checked against measurements, and one dopant in a cell can't be a mixture of charge states. Mo on 6.25% of In₂O₃'s In sites has no free electrons here in HSE06, though measured Mo-doped films have 2 to 5×10²⁰ cm⁻³. In our tests on F in ZnO and Al in Si, a cutoff of 620 eV with finer grids moved the meta-GGAs' change of gap, Fermi level and mass by at most 1%. For Al in 54 atoms of Si, a finer k-mesh moved HSE06's by 3%, 1% and under 1%. The array's shape matters. For 147 dopants in two shapes of cell, scaled to one concentration, r²SCAN's change of gap differed by a median of 0.012 eV (28% of it), and for one in ten by over 0.04 eV, or more than its own size. Between two shapes of cell, for 120 donors and acceptors in r²SCAN, the dopant's effect on the Fermi level differed by a median of 0.006 eV (2% of its depth), and for one in ten by over 0.04 eV (9%). Its effect on the mass differed by under 4% of the mass for nine in ten.", "HSE06, a screened hybrid": {"k_mesh": "2×2×2, through Γ", "spin": "It was run without spin.", "outcome": "Each dopant gives 1 free electron to the host's conduction band, or 8.1×10²⁰ cm⁻³.", "undoped_gap_eV": 1.318, "conduction_edge": {"note": "It isn't well defined, since the dopant spreads its weight over levels that lie well apart.", "split_between": [{"shift_eV": -0.456, "weight_percent": 43}, {"shift_eV": 0.119, "weight_percent": 56}]}, "valence_edge": {"shift_eV": -0.048, "weight_kept_percent": 99, "on_the_dopant_percent": 0.6}, "next_valleys": [{"band": "conduction", "at": "L", "from_the_edge_when_undoped_eV": 0.405, "change_eV": null}], "free_electrons": {"undoped_in_a_uniform_background": {"gap_change_eV": -0.04, "fermi_level_above_the_conduction_edge_eV": 0.777, "absorption_edge's_rise_eV": 0.777, "optical_mass_in_electron_masses": 0.201, "unscreened_plasma_energy_eV": 2.36}, "undoped_with_rigid_bands": {"fermi_level_above_the_conduction_edge_eV": 0.765, "absorption_edge's_rise_eV": 0.805, "optical_mass_in_electron_masses": 0.203, "unscreened_plasma_energy_eV": 2.35, "states_at_the_fermi_level_per_eV_cm3": 5.6e+21}}, "notes": ["We couldn't follow the unfolded band at the sampled k-points, where the dopant mixes strongly with it or another band crosses it, so it's given no Fermi level or mass."]}, "r²SCAN, a meta-GGA": {"k_mesh": "6×6×6, through Γ", "spin": "It was started with a moment, and lost it.", "outcome": "The dopant mixes so strongly with the host's conduction band that its electrons are neither clearly free nor clearly bound, so they are given no number, Fermi level or mass.", "conduction_edge": {"note": "It isn't well defined, since the dopant spreads its weight over levels that lie well apart.", "split_between": [{"shift_eV": -0.318, "weight_percent": 52}, {"shift_eV": 0.162, "weight_percent": 47}]}, "valence_edge": {"shift_eV": -0.039, "weight_kept_percent": 99, "on_the_dopant_percent": 0.6}, "next_valleys": [{"band": "conduction", "at": "L", "from_the_edge_when_undoped_eV": 0.41, "change_eV": null}]}, "TASK, a meta-GGA made for band gaps": {"k_mesh": "6×6×6, through Γ", "spin": "It was started with a moment, and lost it.", "outcome": "The dopant mixes so strongly with the host's conduction band that its electrons are neither clearly free nor clearly bound, so they are given no number, Fermi level or mass.", "conduction_edge": {"note": "It isn't well defined, since the dopant spreads its weight over levels that lie well apart.", "split_between": [{"shift_eV": -0.458, "weight_percent": 36}, {"shift_eV": 0.106, "weight_percent": 63}]}, "valence_edge": {"shift_eV": -0.033, "weight_kept_percent": 100, "on_the_dopant_percent": 0.6}, "next_valleys": [{"band": "conduction", "at": "L", "from_the_edge_when_undoped_eV": 0.337, "change_eV": null}]}, "LAK, a meta-GGA made for gaps and bonding": {"k_mesh": "6×6×6, through Γ", "spin": "It was started with a moment, and lost it.", "outcome": "The dopant mixes so strongly with the host's conduction band that its electrons are neither clearly free nor clearly bound, so they are given no number, Fermi level or mass.", "conduction_edge": {"note": "It isn't well defined, since the dopant spreads its weight over levels that lie well apart.", "split_between": [{"shift_eV": -0.418, "weight_percent": 37}, {"shift_eV": 0.097, "weight_percent": 62}]}, "valence_edge": {"shift_eV": -0.036, "weight_kept_percent": 100, "on_the_dopant_percent": 0.7}, "next_valleys": [{"band": "conduction", "at": "L", "from_the_edge_when_undoped_eV": 0.272, "change_eV": null}], "conduction_band_at_the_level_that_one_electron_for_each_dopant_would_reach": {"slope_over_the_undoped_band's": 0.91, "at_each_pair_of_k_points": [0.93, 0.91, 0.91], "with_only_the_seven_nearest_put_down_to_the_array": 0.91, "with_the_array's_own_slowing": 0.9, "weight_kept_percent": 83, "on_the_dopant_percent": 11.0, "mostly_in_its_shell": "s", "on_the_replaced_atom_when_undoped_percent": 2.3}}}, "run_times": ["PBEsol relaxation of a doped cell in VASP, 6 runs (64 atoms): 220 to 444 s each on 8 vCPUs (AMD EPYC, Intel Xeon).", "r²SCAN relaxation of a doped cell in VASP, 5 runs (54 to 64 atoms): 877 to 4,707 s each on 32 vCPUs (AMD EPYC).", "r²SCAN relaxation of a doped cell in VASP (54 atoms): 1,169 s on 16 vCPUs (Intel Xeon).", "r²SCAN bands of the doped cell in VASP, 2 runs (54 atoms): 1,287 to 2,240 s each on 32 vCPUs (AMD EPYC).", "r²SCAN stress of the doped cell in VASP, 2 runs (54 atoms): 2,563 to 4,579 s each on 32 vCPUs (AMD EPYC).", "r²SCAN stress of the undoped cell in VASP (54 atoms): 2,200 s on 32 vCPUs (AMD EPYC).", "r²SCAN bands of the undoped cell in VASP (54 atoms): 1,350 s on 32 vCPUs (Intel Xeon).", "r²SCAN bands of the undoped cell with carriers in a uniform background in VASP (54 atoms): 1,572 s on 32 vCPUs (AMD EPYC).", "TASK bands of the doped cell in VASP (54 atoms): 2,812 s on 32 vCPUs (AMD EPYC).", "TASK bands of the undoped cell in VASP (54 atoms): 1,395 s on 32 vCPUs (AMD EPYC).", "TASK bands of the undoped cell with carriers in a uniform background in VASP (54 atoms): 851 s on 32 vCPUs (AMD EPYC).", "LAK bands of the doped cell in VASP (54 atoms): 2,304 s on 32 vCPUs (AMD EPYC).", "LAK bands of the undoped cell in VASP (54 atoms): 799 s on 32 vCPUs (Intel Xeon).", "LAK bands of the undoped cell with carriers in a uniform background in VASP (54 atoms): 1,354 s on 32 vCPUs (AMD EPYC).", "HSE06 bands of the doped cell in VASP (54 atoms): 6,166 s on 32 vCPUs (AMD EPYC).", "HSE06 bands of the undoped cell in VASP (54 atoms): 4,885 s on 32 vCPUs (AMD EPYC).", "HSE06 bands of the undoped cell with carriers in a uniform background in VASP (54 atoms): 6,140 s on 32 vCPUs (AMD EPYC)."]}